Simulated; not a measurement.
{"formula": "CaRhO3", "space_group": "Pnma", "property": "magnetocrystalline anisotropy and orbital moments", "method": {"name": "r²SCAN with spin–orbit coupling, by second variation with a local stand-in for r²SCAN's exchange–correlation kernel in the spins' response", "program": "dft", "known_error": "On 20 ferromagnetic metals in our tests, given their measured structures and orders, it had the measured easy direction for 15 and the anisotropy constant within a factor of two for 10, but another order can reverse its sign."}, "notes": ["These values belong to the calculated collinear order, which may well not be the real one, and another order would have others.", "The finest k-mesh has 1,960 points, with 129 empty bands and a smearing of 0.1 eV.", "An element's sites are numbered as they come in the structure.", "The remaining notes are on the crystal's structure and ground state.", "A real form can lie above another if it is made at high pressure or temperature. DFT can also misrank two forms, as r²SCAN puts rutile above anatase, and hcp Co above bcc.", "Without a U, r²SCAN can turn an insulating oxide or halide with moments into a metal.", "r²SCAN can give a metal moments that are too large, or that the real one lacks, and can choose the wrong order."], "caution": "The crystal's structure or ground state is in some doubt; see the notes after the results.", "values": {"anisotropy_constant_MJ_per_m3": null}, "structure": {"cell": {"a": 5.58, "b": 7.618, "c": 5.296}, "sites": [["Ca", "4c", 0.0648, 0.25, 0.4816], ["Rh", "4a", 0, 0, 0], ["O", "4c", 0.465, 0.25, 0.6035], ["O", "8d", 0.1973, 0.5518, 0.6918]], "relaxed_in": "r²SCAN", "starting_structure": "a calculated one from the Materials Project"}, "ground_state": {"method": "r²SCAN", "program": "dft", "energy_above_hull_meV_per_atom": 25, "magnetic_order": "ferromagnetic"}, "notes_on_the_results": {"notes": ["None of the figures below is given as a value, since it is an oxide or a halide that comes out as a metal, which is often false and then spoils the anisotropy.", "Spin–orbit coupling is added to the collinear state by second variation. In r²SCAN the spin moments within atomic spheres are Rh 0.50, O1 0.12, O2 0.13 μB. The net spin moment gives μ₀M = 0.21 T.", "The easiest direction comes out as a. Spins along b cost 0.98 meV per magnetic atom more, and along c, the hardest, 1.78. The barrier between the first two is K = 2.78 MJ/m³, to within about 0.54 from the k-points and their smearing.", "Orbital moments within atomic spheres, in second variation, with the spins along a and then along b, and positive where parallel to the atom's spin: Rh 0.057 and 0.062; O1 0.003 and 0.013; O2 0.011 and 0.004 μB.", "The remaining notes are on the crystal's structure and ground state.", "The crystal lies 25 meV per atom above another structure of this formula, one from the Materials Project in space group Cmcm.", "The ground state leaves out spin–orbit coupling, which is strong on Rh, and can change or remove the moments, and with them the order and any gap."]}, "run_times": {"this_property": ["r²SCAN single point with force-theorem magnetic anisotropy, 2 runs (20 atoms, 245 k-points, spin-polarised): 67 s and 5.1 min (1,960-point k-mesh for the non-self-consistent bands) on 16 vCPUs (AMD EPYC).", "pymatgen, Ewald sums of magnetic dipoles: 1 s on 4 vCPUs (AMD EPYC).", "Together these used 99 vCPU-minutes."]}}